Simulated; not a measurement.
{"formula": "OsI2F2", "space_group": "Cmmm", "property": "Mössbauer parameters", "of": {"nucleus": "189Os"}, "method": {"name": "r²SCAN+rVV10", "program": "dft", "known_error": "These runs use the DFT code's usual PAW data, as the ground state did."}, "notes": ["The parameters are for atoms at rest. Velocities are for the γ ray of 36.2 keV. The coupling is eQVzz, for the ground level's tabulated quadrupole moment Q of +860 mb (Stone, IAEA, INDC(NDS)-0833, 2021).", "The hyperfine field rests on the calculated magnetic order, leaves out its orbital and dipolar parts, which can be as large, and isn't given as a value. It has hardly been tested at this nucleus, and may be several times off.", "The isomer shift is against a source of ¹⁸⁹Ir, from the density at the nucleus by a straight line that is fitted to the measured shifts of 5 sites. So few sites, none of them in an alloy, make the known error itself unsure, and three of them are complex ions, which we calculated in salts of our own choice. We haven't compared this nucleus's calculated couplings with measured ones.", "Spin–orbit coupling is left out, which can move the gradients at and beside Os and I. In our tests it moved some heavy elements' by next to nothing, and Bi's in Bi₂Se₃ by over half.", "The gradients are those of the magnetic state, whose order, uneven filling of the orbitals or slight distortion can give a site a gradient or an asymmetry that the structure's symmetry forbids.", "The gradient at Os depends on how its open d shell is filled, which spin–orbit coupling, left out here, can change. In our tests on four salts of Fe with nearly degenerate d orbitals, the splittings were mostly 1.6 to 3 times too large.", "The remaining notes are on the crystal's structure and ground state.", "Without a U, the gap in r²SCAN+rVV10 of a compound with moments on an open d shell can be several times too narrow.", "The magnetic orders were compared without spin–orbit coupling, which is strong on Os, and can change which is lowest.", "r²SCAN+rVV10 can choose the wrong magnetic order, or give one to a crystal that really has none."], "caution": "The crystal's structure or ground state is in some doubt; see the notes after the results.", "values": {"sites": {"Os": {"isomer_shift_mm_per_s": 0.56, "quadrupole_coupling_mm_per_s": -4.79, "Vzz_1e21_V_per_m2": -6.72, "asymmetry": 0.35, "Vzz_axis": "along c", "contact_hyperfine_field_T": null}}}, "structure": {"cell": {"a": 7.823, "b": 7.543, "c": 3.955}, "sites": [["Os", "2a", 0, 0, 0], ["I", "4j", 0, 0.2401, 0.5], ["F", "4g", 0.2441, 0, 0]], "relaxed_in": "r²SCAN+rVV10", "starting_structure": "a calculated one from the Open Quantum Materials Database"}, "ground_state": {"method": "r²SCAN+rVV10", "program": "dft", "energy_above_hull_meV_per_atom": 0, "magnetic_order": "antiferromagnetic"}, "notes_on_the_results": {"notes": ["At Os the calculation gives a contact hyperfine field of size 53.3 T.", "By Löwdin's projections in the DFT code, Os's d orbitals hold 6.38 electrons, and dxy + dx²−y² − (dxz + dyz)/2 − dz² is −0.45, with z along the axis of Vzz. These counts move charge from anions to cations, so they compare only between sites with like neighbours, and to about 0.03 electron. A positive imbalance makes Vzz more positive, but uneven p orbitals, which aren't counted, often outweigh it.", "The remaining notes are on the crystal's structure and ground state.", "A non-collinear magnetic order, of which none was calculated, is likely to be lower.", "By the formula's charges, its Os has four 5d electrons, and in an octahedron spin–orbit coupling usually leaves such an ion with no moment (J = 0). So the real crystal may well have no moments on Os, and no order of them. In our tests K₂OsBr₆ and Ba₂YIrO₆ kept their moments even with the coupling, though both are really non-magnetic (Warzanowski et al., doi:10.1103/PhysRevB.108.125120, 2023; and Hammerath et al., arXiv:1707.06027, 2017)."]}, "run_times": {"this_property": ["r²SCAN+rVV10 single point with electric field gradients (10 atoms, 150 k-points, spin-polarised): 58 s on 4 vCPUs (Intel Xeon).", "r²SCAN+rVV10 single point (10 atoms, 150 k-points, spin-polarised): 20 s on 16 vCPUs (Intel Xeon).", "Together these used 9.2 vCPU-minutes."]}}